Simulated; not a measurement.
{"formula": "Rh2Sn5", "space_group": "C2/c", "property": "plasma frequency and Fermi velocity", "method": {"name": "r²SCAN", "program": "The DFT code and BoltzTraP2 26.3.1", "known_error": "In our tests on 28 metals, its plasma frequencies missed the measured ones by 13% in the median and were mostly too high, most of all in the magnets Fe and FeSn, at 1.7 and 2.6 times the measured."}, "notes": ["BoltzTraP2 interpolated the bands from 4237 irreducible k-points. The sums over the Fermi surface are at 300 K, without spin–orbit coupling. The plasma frequency is Drude's, unscreened. All electrons are taken to have one mean free path λ, which isn't calculated. Correlations that make electrons heavier are left out.", "The remaining notes are on the crystal's structure and ground state.", "r²SCAN puts grey tin, the reference for Sn, about 0.1 eV per atom too far below white tin, the metal (against the real difference in Mehl et al., arXiv:2010.07168). So a metal's formation energy can be about 0.1 eV too high for each Sn atom, as our fit to measured intermetallics also finds, with a wide scatter. That changes its energy above the hull only where elemental Sn is a competing phase."], "structure": {"cell": {"a": 13.922, "b": 6.748, "c": 6.596, "beta": 103.31}, "sites": [["Rh", "8f", 0.1102, 0.2349, 0.0996], ["Sn", "4e", 0, 0.9445, 0.25], ["Sn", "8f", 0.0894, 0.3863, 0.464], ["Sn", "8f", 0.209, 0.1156, 0.783]], "relaxed_in": "r²SCAN", "starting_structure": "a calculated one from the Alexandria database"}, "values": {"plasma_frequency_eV": 3.89, "rms_fermi_velocity_1e5_m_per_s": 5.42, "resistivity_times_mean_free_path_1e-16_ohm_m2": 19.5, "lowest_plasma_frequency_eV": 3.21, "highest_plasma_frequency_eV": 4.67, "resistivity_times_mean_free_path_along_best_axis_1e-16_ohm_m2": 14.6, "resistivity_times_mean_free_path_along_worst_axis_1e-16_ohm_m2": 25.4}, "ground_state": {"method": "r²SCAN", "program": "dft", "energy_above_hull_meV_per_atom": 92, "magnetic_order": "none"}, "notes_on_the_results": {"notes": ["The plasma frequency is 4.67 eV at 9° from a, 3.64 at 9° from the normal to the ab plane and 3.21 along b, with a root mean square of 3.89. On their own k-mesh, these sums have 0.42 states per eV and atom at the Fermi level.", "The resistivity times λ is 14.6 × 10⁻¹⁶ Ω m² at 9° from a, 21.8 at 9° from the normal to the ab plane and 25.4 along b, with a harmonic mean of 19.5."]}, "run_times": {"this_property": ["r²SCAN single point with band energies, 13 runs (14 atoms, 144 k-points): from 14 s (bands at 86 k-points) to 2.1 min (bands at 1,059 k-points) on 16 vCPUs (Intel Xeon), summing to 14 min.", "BoltzTraP2, band interpolation and Boltzmann transport, 4 runs (14 atoms, 6 bands): from 5 s (86 irreducible k-points) to 12 s (1,434 irreducible k-points) on 4 vCPUs (AMD EPYC), summing to 30 s.", "BoltzTraP2, band interpolation and Boltzmann transport (14 atoms, 6 bands, 4,237 irreducible k-points): 41 s on 32 vCPUs (AMD EPYC).", "Together these used 4.2 vCPU-hours."]}}